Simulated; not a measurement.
{"formula": "Y3Fe2Al3O12", "space_group": "Ia-3d", "property": "lattice thermal conductivity", "of": {"temperature_K": 300}, "method": {"name": "the phonons' Boltzmann equation with three-phonon, four-phonon and isotope scattering but none by spins, and wave-like tunnelling between branches, on forces from r²SCAN+U", "program": "The DFT code, phono3py 4.13 and FourPhonon 1.3, with our own scripts for the force constants and the isotopes' scattering", "known_error": "In our test of r²SCAN near 300 K on 44 crystals that are bonded in three dimensions, it lay typically 13% above single crystals' measured values and 50% above polycrystals', and one in ten was off by a factor of 2. None of those was a metal or a magnet, or held hydrogen. Our tests used an earlier version of our scripts."}, "notes": ["The crystal is taken as perfectly ordered, and any mixing of its elements on one kind of site, as in a solid solution, would usually lower the conductivity, and greatly if their masses differ widely.", "The conductivity is a mean over directions, for the perfect lattice as it is at 0 K, whether or not that survives to this temperature.", "The force constants were fitted to the forces in 18 randomly displaced supercells, with Born charges found by perturbation theory with PBEsol+U, on the crystal as relaxed in that, with a U of 3.5 eV on Fe.", "The strongest bonds set the cubic forces' share, which says little of a loosely held atom.", "The carriers' medians are weighted by the heat that each mode carries, and that of the free path needn't be the product of the other two. These medians follow whichever modes still carry the heat, so more scattering can raise them.", "Branches are counted from the lowest at each wavevector.", "The phonons' mesh has 125 wavevectors, and a listed mode's share of the heat is that of all its equivalent wavevectors together. The modes nearest Γ also stand for the longer waves that the mesh misses, so their shares, and those of the lowest frequencies, depend on the mesh.", "Tunnelling between branches is in the conductivity, and is left out of the shares of the heat and of the medians.", "The heat capacity and the diffusivity too are the vibrations' alone.", "Wavevectors q are in the reciprocal axes of the conventional cell.", "The remaining notes are on the crystal's structure and ground state.", "In our tests on oxides, the gap in r²SCAN with a U missed measured ones by 0.5 eV on average, and was about as often too wide as too narrow.", "r²SCAN+U can choose the wrong magnetic order, or give one to a crystal that really has none."], "structure": {"cell": {"a": 12.197}, "sites": [["Y", "24c", 0.125, 0, 0.25], ["Fe", "16a", 0, 0, 0], ["Al", "24d", 0.375, 0, 0.25], ["O", "96h", 0.0311, 0.0549, 0.654]], "relaxed_in": "r²SCAN+U (U = 2.5 eV on Fe)", "starting_structure": "a calculated one from the Open Quantum Materials Database"}, "values": {"conductivity_W_per_m_K": null, "isotopically_pure_conductivity_W_per_m_K": null, "conductivity_in_100_nm_grains_W_per_m_K": 3.8, "frequency_below_which_heat_is_carried_in_100_nm_grains_cm-1": {"50%": 72, "90%": 229}, "percent_of_heat_by_the_lowest_three_branches_in_100_nm_grains": 69, "lattice_thermal_diffusivity_mm2_per_s": null, "isochoric_heat_capacity_MJ_per_m3_K": 2.66, "heat_carriers": null, "frequency_below_which_heat_is_carried_cm-1": {"50%": 59, "90%": 137}, "percent_of_heat_by_frequency_cm-1": {"0 to 50": 35, "50 to 75": 39, "75 to 100": 8, "100 to 125": 8, "125 to 150": 1, "150 to 175": 2, "175 to 200": 2, "200 to 225": 1, "over 225": 5}, "percent_of_heat_by_branch": {"1": 36, "2": 23, "3": 27, "4": 1, "5": 1, "6": 1, "7 to 240": 12}, "modes_that_carry_the_most_heat": [{"branch": 1, "at": "q = (1/5, 1/5, 0)", "equivalent_wavevectors": 12, "frequency_cm-1": 34, "speed_km_per_s": 4.3, "lifetime_ps": 79, "percent_of_heat": 18.9}, {"branch": 3, "at": "q = (1/5, 1/5, 0)", "equivalent_wavevectors": 12, "frequency_cm-1": 61, "speed_km_per_s": 7.7, "lifetime_ps": 24, "percent_of_heat": 18.1}, {"branch": 2, "at": "q = (1/5, 1/5, 0)", "equivalent_wavevectors": 12, "frequency_cm-1": 35, "speed_km_per_s": 4.4, "lifetime_ps": 39, "percent_of_heat": 9.7}, {"branch": 1, "at": "q = (2/5, 1/5, 1/5)", "equivalent_wavevectors": 24, "frequency_cm-1": 58, "speed_km_per_s": 4.0, "lifetime_ps": 19, "percent_of_heat": 6.0}, {"branch": 2, "at": "q = (2/5, 1/5, 1/5)", "equivalent_wavevectors": 24, "frequency_cm-1": 58, "speed_km_per_s": 4.1, "lifetime_ps": 15, "percent_of_heat": 4.7}, {"branch": 3, "at": "q = (2/5, 1/5, 1/5)", "equivalent_wavevectors": 24, "frequency_cm-1": 102, "speed_km_per_s": 5.8, "lifetime_ps": 7.1, "percent_of_heat": 4.5}, {"branch": 1, "at": "q = (3/5, 1/5, 0)", "equivalent_wavevectors": 24, "frequency_cm-1": 72, "speed_km_per_s": 3.6, "lifetime_ps": 16, "percent_of_heat": 3.5}, {"branch": 2, "at": "q = (2/5, 0, 0)", "equivalent_wavevectors": 6, "frequency_cm-1": 47, "speed_km_per_s": 4.1, "lifetime_ps": 38, "percent_of_heat": 3.4}], "heat_capacity_weighted_anharmonic_linewidth_percent_of_frequency": 1.6, "cubic_forces_at_classical_thermal_displacements_percent_of_harmonic": 14, "four_phonon_percent_of_heat_carrying_phonons_scattering": null, "tunnelling_percent_of_conductivity": null}, "ground_state": {"method": "r²SCAN+U", "program": "dft", "energy_above_hull_meV_per_atom": 5, "magnetic_order": "antiferromagnetic"}, "notes_on_the_results": {"notes": ["The isotopes' scattering is by Tamura's formula, with each atom's density of modes from our own sum over 4,166 wavevectors, in place of phono3py's widths.", "The forces are those of the antiferromagnetic state that was calculated, at 0 K. Its spins then have less symmetry than the crystal, so the fit averages the force constants over their domains, and misses the harmonic forces by 0.8%. Heat that the spins carry is left out, and so is their scattering of phonons. That scattering would lower the lattice's part, above all where the spins are disordered. In our test at 300 K, MnF₂, MnO and MnTe, and NiO and Fe₂O₃ with a U, came out at 0.7 to 1.4 times their measured conductivities, but Cr₂O₃ at 3.4 times.", "The bulk crystal's conductivity isn't settled, since in the relaxation-time approximation it changes by 13% between a coarser mesh of phonons and this one. That goes for the figures that rest on it too, and the value in grains and the shares of the heat are only rough.", "The conductivity would be 3% higher without four-phonon scattering, and 2% higher in the relaxation-time approximation.", "Our own correction for the longest sound waves, which phono3py's mesh samples poorly, gives 21% of the conductivity.", "The grains' walls are taken to scatter every phonon. The conductivity in grains includes 0.97 W/(m K) of tunnelling, which was calculated again with the walls' scattering added to the modes' widths.", "Tunnelling isn't calculated again for the mean values without four-phonon scattering and with one isotope of each element, but is held at 0.97 W/(m K).", "By the fitted force constants, the lowest optical mode at Γ is 108 cm⁻¹, with 72% of its kinetic energy on Y and 18% on Fe; and the lowest mode of the waves that double the cell, at N, is 80 cm⁻¹, moving the atoms mostly across the wavevector, with 49% of its kinetic energy on Y, 23% on O, 18% on Fe and 10% on Al. A mode can be low because its atoms are heavy, so these shares needn't show which atom is held most loosely.", "A separate calculation of its harmonic spectrum, by frozen waves, found no imaginary mode at its own wavevectors."]}, "run_times": {"this_property": ["Drawing of randomly displaced supercells: 6 s on 4 vCPUs (AMD EPYC).", "r²SCAN+U single point, 22 runs (spin-polarised): from 38 s (240 atoms, 2 k-points) to 6.5 min (400 atoms, 2 k-points) on 16 vCPUs, summing to 50 min.", "PBEsol+U single point, 2 runs (80 atoms, spin-polarised): 23 s (45 k-points) and 31 s (3×3×3 k-mesh) on 16 vCPUs.", "PBEsol+U relaxation (80 atoms, 3×3×3 k-mesh, spin-polarised, 6 steps): 28 s on 16 vCPUs (AMD EPYC).", "PBEsol+U single point with band energies, 2 runs (80 atoms, 45 k-points, spin-polarised): 50 s (bands at 15 k-points) and 68 s (bands at 11 k-points) on 16 vCPUs.", "PBEsol+U DFPT permittivity and Born charges with their ground state (80 atoms, 3×3×3 k-mesh, further k-points of its own for the field's response, spin-polarised): 7.9 min on 16 vCPUs (Intel Xeon).", "phono3py and FourPhonon, phonon Boltzmann transport with three-phonon scattering and randomly sampled four-phonon processes, after a fit of force constants to given forces (80 atoms, 125 three-phonon q-points): 9.5 min on 60 vCPUs (AMD EPYC).", "Together these used 26 vCPU-hours."]}}